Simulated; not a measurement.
{"formula": "TlCuZn2Br6", "space_group": "C2/c", "property": "Bader charges", "method": {"name": "r²SCAN+rVV10, with Bader's analysis of the density", "program": "our DFT code", "known_error": "In our tests on over 100 crystals, our DFT code's and VASP's mean charges of an element differed by 0.01 e in the median, and by about 0.3 e at most, in perchlorates, where our DFT code's match a calculation with all the electrons."}, "notes": ["Sites are numbered by element in the order of the structure's list, and are given only where an element's atoms differ by 0.05 e or more.", "A Bader charge is not an oxidation state: in a salt it's usually smaller, and in an alloy it also counts how the atoms share the space.", "Our own script averages the atoms' charges, and gives any maximum of the density on a bond between two like atoms of a non-metal or metalloid to those atoms.", "The values leave out spin–orbit coupling.", "The remaining notes are on the crystal's structure and ground state.", "r²SCAN binds monovalent Cu in halides too weakly against divalent Cu and the metal, by 0.3 to 0.5 eV for each Cu atom in our tests against measurement. So it makes the real CuCl, CuBr and CuI unstable, and halides with less Cu too stable.", "r²SCAN+rVV10 puts Cu's and Ag's filled d levels too high, so such a compound's gap is typically 1 to 2 eV too narrow, and can close.", "With spin–orbit coupling a gap in r²SCAN+rVV10 is usually too narrow, so it needn't be nearer the real one than the gap without."], "caution": "The crystal's structure or ground state is in some doubt; see the notes after the results.", "values": {"mean_charges_e": {"Tl": 0.73, "Cu": 0.55, "Zn": 1.02, "Br": -0.55}, "charges_of_unlike_sites_e": {"Br1": -0.52, "Br2": -0.59, "Br3": -0.55}, "mean_basin_volumes_Å3": {"Tl": 33.6, "Cu": 16.9, "Zn": 13.8, "Br": 36.2}}, "structure": {"cell": {"a": 13.222, "b": 15.02, "c": 6.299, "beta": 99.66}, "sites": [["Tl", "4e", 0, 0.1039, 0.25], ["Cu", "4e", 0, 0.6642, 0.25], ["Zn", "8f", 0.1891, 0.4207, 0.2274], ["Br", "8f", 0.1095, 0.2895, 0.0621], ["Br", "8f", 0.1313, 0.086, 0.7428], ["Br", "8f", 0.1316, 0.4331, 0.5806]], "relaxed_in": "r²SCAN+rVV10", "starting_structure": "a calculated one from the Alexandria database"}, "ground_state": {"method": "r²SCAN+rVV10", "program": "our DFT code", "energy_above_hull_meV_per_atom": 65, "magnetic_order": "none"}, "notes_on_the_results": {"notes": ["The basins leave out 4% of the cell, where the density is under 0.001 electrons per bohr³.", "The remaining notes are on the crystal's structure and ground state.", "The crystal's relaxation moved far from the starting structure.", "The crystal's strongest bonds, judged by their lengths, formed layers before its relaxation, and now form a three-dimensional network."]}, "run_times": {"this_property": ["Our DFT code, r²SCAN+rVV10 single point with Bader charges (20 atoms, 75 k-points): 52 s on 16 vCPUs (Intel Xeon)."]}}